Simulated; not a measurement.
{"formula": "Ga4Sb3As", "space_group": "I-42m", "property": "point defect", "of": {"defect": "As on Ga's site"}, "method": {"name": "r²SCAN+rVV10 supercell at one k-point, searched from several starting structures in PBEsol, corrected for its size, and set against HSE06's band edges", "program": "VASP 6.6.1, with our DFT code for the band edges and the permittivity, and pydefect 0.10.1 for the correction", "known_error": "This sort of defect wasn't checked systematically, but donors' levels deeper than 0.1 eV were 0.4 eV from measured ones on average, and anion vacancies' 0.6 eV; formation energies were 0.5 eV off for Schottky and Frenkel pairs, nearly all in halides, and a like calculation of neutral oxygen vacancies was 0.8 eV off."}, "notes": ["The remaining notes are on the crystal's structure and ground state.", "Without spin–orbit coupling, a narrow gap in r²SCAN+rVV10 of a compound of Sb, Te, Hg or Tl can be too wide as well as too narrow.", "With spin–orbit coupling a gap in r²SCAN+rVV10 is usually too narrow, so it needn't be nearer the real one than the gap without."], "caution": "Some of these results are doubtful; see the notes after them.", "values": {"host_band_gap_eV": 0.87, "stable_charges": [2, 1, 0], "further_charges_may_be_stable": true, "transition_levels": [{"charges": "+2/+1", "above_valence_band_eV": 0.04, "below_conduction_band_eV": 0.83}, {"charges": "+1/0", "above_valence_band_eV": 0.41, "below_conduction_band_eV": 0.47}], "formation_energy_with_fermi_level_at_valence_band_top_eV": {"+2": 1.46, "+1": 1.5, "0": 1.91}, "formation_energy_with_fermi_level_in_mid_gap_eV": 1.91, "growth_for_these_energies": {"favours_the_defect": "most", "chemical_potentials_from_elements_at_0_K_eV": {"As": -0.47, "Ga": -0.41}, "in_equilibrium_with": ["the phases into which the crystal would decompose, in its place", "elemental Sb", "solid GaAs from the Materials Project"]}, "opposite_growth": {"chemical_potentials_from_elements_at_0_K_eV": {"As": -0.88, "Ga": 0.0}, "in_equilibrium_with": ["the phases into which the crystal would decompose, in its place", "elemental Ga", "solid GaSb from the Materials Project"], "adds_to_formation_energy_eV": 0.83}, "unpaired_electrons": {"+2": 0, "+1": 1, "0": 0}, "capture_of_a_carrier": {"charge_before": 1, "captures": "electron", "zero_phonon_line_eV": 0.47, "relaxation_energy_eV": 0.1, "mean_phonon_energy_meV": 20, "huang_rhys_factor": 5.2, "classical_barrier_to_nonradiative_capture_eV": 0.32, "emission_peak_if_radiative_eV": 0.36, "emission_width_at_300_K_eV": 0.18}}, "structure": {"cell": {"a": 5.991, "c": 11.97}, "sites": [["Ga", "8i", 0.2371, 0.2371, 0.3794], ["Sb", "2a", 0, 0, 0], ["Sb", "4d", 0, 0.5, 0.25], ["As", "2b", 0, 0, 0.5]], "relaxed_in": "r²SCAN+rVV10", "starting_structure": "a calculated one from the Open Quantum Materials Database"}, "ground_state": {"method": "r²SCAN+rVV10", "program": "our DFT code", "energy_above_hull_meV_per_atom": 15, "magnetic_order": "none"}, "notes_on_the_results": {"notes": ["Charges from +2 to 0 were calculated, in a supercell of 48 atoms whose images lie 11.2 Å apart. There, at one mean-value k-point, away from Γ, VASP relaxed seven defect structures with PBEsol, and then, with r²SCAN+rVV10, the best at each charge that the defect held. A relaxation stops, often at its first step in the second functional, once it is predicted to gain under 4 meV more in the first or 8 meV in the second, and that gain is counted. One that runs out of steps may have up to 50 meV left. The size correction (after Kumagai and Oba) uses a static permittivity of 14.6, from our DFT code's perturbation theory with r²SCAN. That functional gives this crystal a direct gap of only 0.52 eV, so the permittivity is a rough one, from a coarse k-mesh that avoids the points of high symmetry.", "Aligned by the mean electrostatic potential, HSE06's valence-band top lies 0.14 eV below r²SCAN+rVV10's, and its conduction-band bottom 0.23 eV above r²SCAN+rVV10's, whose gap is 0.50 eV with the supercell's settings. These values leave out spin–orbit coupling, which narrows the ground state's gap by 0.19 eV. Unless it is said below, a deep level stays put while those edges move, so its depth changes by that edge's shift.", "At a charge of +2, it has 1 As at 2.53 Å and 3 Sb at 2.69 Å, where Ga had 1 As at 2.47 Å and 3 Sb at 2.63 to 2.65 Å. At a charge of +1, with one unpaired electron and 71% of the atoms' spin on two As and three Sb, it has 1 As at 2.60 Å and 3 Sb at 2.71 to 2.73 Å, where Ga had 1 As at 2.47 Å and 3 Sb at 2.63 to 2.65 Å. At a charge of 0, it has 1 As at 2.65 Å and 3 Sb at 2.73 to 2.76 Å, where Ga had 1 As at 2.47 Å and 3 Sb at 2.63 to 2.65 Å.", "These energies put the crystal 15 meV per atom above its competing phases of other formulas, which is within the functional's error, so it is taken as level with them, which narrows the chemical potentials' range or fixes them.", "At a charge of +1 the defect can capture an electron from the conduction-band bottom, which frees 0.47 eV. The atoms then move, by 2.3 amu^½ Å in mass-weighted distance, and give 0.10 eV to phonons, so the emission peaks at 0.36 eV. By the forces that set off that motion, the phonons' mean energy is 20 meV, and so the Huang–Rhys factor is 5.2. That makes the band 0.11 eV wide at half its height in the cold, and 0.18 eV at 300 K. The two states' parabolas cross 0.32 eV up, which is the classical barrier to capture without light. Any error in HSE06's gap passes into these energies. Stiff modes rule the phonons' mean energy, so the Huang–Rhys factor is a lower bound. In our tests in GaN, this method's emission peaks were 0.15 to 0.9 eV too low.", "No run was made at a negative charge, since the search stops where PBEsol shows no level of the defect's own for more electrons, so such a state isn't ruled out. That near the valence-band top, and at so high a charge, (+2/+1) may not lie in the gap at all, given the error of the correction for the cell's size.", "The level (+2/+1) lies inside r²SCAN's own valence band, and would leave the gap if it moved with that edge to HSE06's. Only the nearest neighbours are listed, so longer bonds may be left out."]}, "run_times": {"this_property": ["Our DFT code, r²SCAN single point, 2 runs (8 atoms): 8 s (75 k-points) and 8 s (200 k-points) on 4 vCPUs (Intel Xeon 6975P-C).", "Our DFT code, r²SCAN single point with band energies, 3 runs (8 atoms): from 7 s (147 k-points, bands at 3 k-points) to 19 s (147 k-points, bands at 70 k-points) on 4 vCPUs, summing to 34 s.", "Our DFT code, HSE06 single point with band energies (8 atoms, 75 k-points, bands at 1 k-point): 43 s on 16 vCPUs (AMD EPYC).", "Our DFT code, r²SCAN DFPT permittivity and Born charges with their ground state (8 atoms, 75 k-points): 12 min on 4 vCPUs (AMD EPYC).", "Our DFT code, r²SCAN DFPT Γ-point phonons with their ground state (8 atoms, 75 k-points): 5.8 min on 16 vCPUs (AMD EPYC).", "pydefect, finite-size charge corrections, 6 runs: 2 s each on 4 vCPUs (AMD EPYC), summing to 12 s.", "Its runs, timed or not, include those on the perfect crystal, and any on an element, but not those behind its hull of competing phases."]}}